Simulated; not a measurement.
{"formula": "Mg2SiO4", "space_group": "Pnma", "property": "point defect", "of": {"defect": "Cl on O's site", "site": ["O", "8d", 0.163, 0.5326, 0.2764]}, "method": {"name": "HSE06 supercell at one k-point, with the atoms held where r²SCAN left them after a search in PBEsol, and corrected for its size", "program": "VASP 6.6.1, with our DFT code for the band gap and the permittivities, and pydefect 0.10.1 for the correction", "known_error": "Twenty donors' levels were 0.13 eV from measured ones on average, but the eight deeper than 0.1 eV were 0.3 off and the worst 1.2."}, "notes": ["Only the nearest neighbours are listed, so longer bonds may be left out.", "The remaining notes are on the crystal's structure and ground state.", "The gap in r²SCAN is typically 20 to 30% too narrow, by our tests."], "caution": "Some of these results are doubtful; see the notes after them.", "structure": {"cell": {"a": 10.184, "b": 5.974, "c": 4.752}, "sites": [["Mg", "4a", 0, 0, 0], ["Mg", "4c", 0.2232, 0.25, 0.4913], ["Si", "4c", 0.4062, 0.25, 0.9259], ["O", "4c", 0.0535, 0.25, 0.7221], ["O", "4c", 0.4085, 0.25, 0.2659], ["O", "8d", 0.163, 0.5326, 0.2764]], "relaxed_in": "r²SCAN", "starting_structure": "a measured one from the Crystallography Open Database"}, "values": {"host_band_gap_eV": 6.7, "stable_charges": [1, -1], "transition_levels": [{"charges": "+1/-1", "above_valence_band_eV": 5.51, "below_conduction_band_eV": 1.18}]}, "ground_state": {"method": "r²SCAN", "program": "our DFT code", "energy_above_hull_meV_per_atom": 0, "magnetic_order": "none"}, "notes_on_the_results": {"notes": ["Charges from +1 to −1 were calculated, in a supercell of 112 atoms whose images lie 11.2 Å apart. There, at one mean-value k-point, away from Γ, VASP relaxed eleven defect structures with PBEsol, and then, with r²SCAN, the best at each charge that the defect held. A relaxation stops, often at its first step in the second functional, once it is predicted to gain under 4 meV more in the first or 8 meV in the second, and that gain is counted. One that runs out of steps may have up to 50 meV left. The size correction (after Kumagai and Oba) uses a static permittivity of 6.7 to 7.2 by axis. Of three sites it is on the one that is lowest at a charge of +1, by 0.40 and 1.28 eV in PBEsol. Its other charges were started only there, and on another site its levels may differ.", "VASP then ran HSE06 on three of the defect's structures and on the perfect cell, with the atoms held. Those are the states that were stable in r²SCAN or might become so, and the hybrid hasn't tested any other charge. The valence-band top is the perfect cell's highest level, moved by r²SCAN's step from its k-point to the true top, and the gap of 6.7 eV is HSE06's by our DFT code.", "As the Fermi level rises through the gap, the defect's charge goes from +1 to −1. (+1/−1) lies 5.51 eV above the valence-band top and 1.18 eV below the conduction-band bottom. It takes more than one electron at once (negative U), and there the charge 0 lies 0.55 eV higher.", "Counting from the valence-band top, the study from r²SCAN's energies, in the same gap, has (+1/0) at 5.10 eV; (0/−1) unsettled at 5.98 eV. That study's energy at a charge of 0 isn't plain r²SCAN's, whose self-interaction tends to spread a carrier. The trapped electron's energy is taken from its orbital, as calculated in the same structure without that carrier. Not all of that study's levels are settled.", "At a charge of +1, it has 1 Si at 2.13 Å and 3 Mg at 2.36 to 2.45 Å, where O had 1 Si at 1.64 Å and 3 Mg at 2.07 to 2.21 Å. At a charge of −1, it has 3 Mg at 2.25 to 2.37 Å, where O had 1 Si at 1.64 Å and 3 Mg at 2.07 to 2.21 Å (of which 1 Si is now 2.90 Å away), and lies 0.3 Å off the site, and one Si atom has moved 1.0 Å away from the defect's site.", "With self-interaction taken out, the study in r²SCAN traps an electron 1.60 eV from the conduction-band bottom, at a charge of 0. Methods can differ by half an eV or more on such a carrier, even on one structure.", "HSE06 often makes so wide a gap too narrow, by a few tenths of an eV or, in the widest, by over 2 eV, so levels may lie further from one edge or both than is given, and one just inside the true gap may be missed.", "The remaining notes are on the crystal's structure and ground state.", "Only estimates put some other structures of this formula higher, so one may still be lower. They rest partly on a stored DFT result in ABINIT's r²SCAN, shifted by a fit to the scale of our DFT code's r²SCAN, and partly on structures that a learned potential relaxed, and DFT didn't."]}, "run_times": {"this_property": ["Our DFT code, r²SCAN single point (28 atoms, 36 k-points): 11 s on 4 vCPUs (AMD EPYC).", "Our DFT code, HSE06 single point (28 atoms, 16 k-points): 35 s on 16 vCPUs (AMD EPYC).", "Our DFT code, r²SCAN single point with band energies (28 atoms, 90 k-points, bands at 4 k-points): 19 s on 4 vCPUs (AMD EPYC).", "Our DFT code, r²SCAN DFPT Γ-point phonons, permittivity and Born charges with their ground state (28 atoms, 36 k-points, further k-points of its own for the field's response): 73 s on 16 vCPUs (Intel Xeon).", "pydefect, finite-size charge corrections, 15 runs: 2 to 3 s each on 4 vCPUs (AMD EPYC), summing to 35 s.", "Its runs, timed or not, include those on the perfect crystal, and the semilocal search for the defect's structures."]}}